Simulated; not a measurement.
{"formula": "LaY2N3", "space_group": "C2/m", "property": "elastic stiffness", "method": {"name": "r²SCAN, from the stresses under strains of about 1% with the atoms relaxed, at 0 K", "program": "dft", "known_error": "In our tests of r²SCAN on semiconductors and insulators without moments, the bulk modulus was typically 6% from the measured one (167 crystals), and the shear modulus 4%, mostly too high (57)."}, "notes": ["The constants are the independent ones, in Voigt's notation, with x along a and y in the plane of a and b.", "The first three moduli are a polycrystal's, as Hill's means of Reuss's and Voigt's bounds, and they give the sound speeds and the Debye temperature. The hydrostatic bulk modulus is a single crystal's, in the limit of zero pressure. The minimum conductivity is Cahill's estimate of what vibrations alone would carry in the same solid fully disordered, at high temperature, and isn't the crystal's.", "An elastically stable crystal can still have unstable vibrations."], "structure": {"cell": {"a": 6.165, "b": 10.684, "c": 6.171, "beta": 109.42}, "sites": [["La", "4g", 0, 0.3328, 0], ["Y", "2a", 0, 0, 0], ["Y", "2d", 0, 0.5, 0.5], ["Y", "4h", 0, 0.1636, 0.5], ["N", "4i", 0.2358, 0, 0.7407], ["N", "8j", 0.2478, 0.161, 0.2603]], "relaxed_in": "r²SCAN", "starting_structure": "a calculated one from the Alexandria database"}, "values": {"bulk_modulus_GPa": 153, "shear_modulus_GPa": 100, "young_modulus_GPa": 247, "poisson_ratio": 0.23, "elastically_stable": true, "elastic_constants_GPa": {"C11": 287, "C12": 86.2, "C13": 84.1, "C22": 283, "C23": 84.1, "C33": 298, "C44": 101, "C55": 101, "C66": 96.1, "C15": 1.4, "C25": -3.5, "C35": -0.8, "C46": -2.4}, "density_g_per_cm3": 6.22, "hydrostatic_bulk_modulus_GPa": 153, "bulk_modulus_bounds_GPa": [153, 153], "shear_modulus_bounds_GPa": [100, 101], "universal_anisotropy_index": 0.01, "bulk_over_shear_modulus": 1.52, "young_moduli_along_x_y_z_GPa": [248, 244, 260], "linear_compressibilities_along_x_y_z_per_TPa": [2.19, 2.24, 2.11], "longitudinal_sound_speed_km_per_s": 6.79, "transverse_sound_speed_km_per_s": 4.02, "mean_sound_speed_km_per_s": 4.45, "debye_temperature_K": 526, "minimum_lattice_thermal_conductivity_W_per_m_K": 1.3}, "ground_state": {"method": "r²SCAN", "program": "dft", "energy_above_hull_meV_per_atom": 50, "magnetic_order": "none"}, "notes_on_the_results": {"notes": ["The remaining notes are on the crystal's structure and ground state.", "At its size, the gap in r²SCAN is typically 20 to 40% too narrow, by our tests, and can be under half the real one."]}, "run_times": {"this_property": ["r²SCAN relaxation in a fixed cell for the elastic constants, 8 runs (12 atoms, 288 k-points): from 14 s (3 steps) to 26 s (4 steps) on 16 vCPUs (AMD EPYC), summing to 2.7 min."]}}